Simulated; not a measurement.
{"formula": "CuFeAlSe4", "space_group": "P4_122", "property": "Bader charges", "method": {"name": "r²SCAN, with Bader's analysis of the density", "program": "our DFT code", "known_error": "In our tests on over 100 crystals, our DFT code's and VASP's mean charges of an element differed by 0.01 e in the median, and by about 0.3 e at most, in perchlorates, where our DFT code's match a calculation with all the electrons."}, "notes": ["Sites are numbered by element in the order of the structure's list, and are given only where an element's atoms differ by 0.05 e or more.", "A Bader charge is not an oxidation state: in a salt it's usually smaller, and in an alloy it also counts how the atoms share the space.", "Our own script averages the atoms' charges, and gives any maximum of the density on a bond between two like atoms of a non-metal or metalloid to those atoms.", "Electrons between the atoms, as in an electride, count as an atom's unless the density has a maximum there.", "The remaining notes are on the crystal's structure and ground state.", "Without a U, r²SCAN can turn an insulating sulfide or selenide with moments into a metal, as r²SCAN did GaV₄S₈ in our tests, though most such metals had no gap in HSE06 either.", "r²SCAN can give a metal moments that are too large, or that the real one lacks, and can choose the wrong order."], "caution": "The crystal's structure or ground state is in some doubt; see the notes after the results.", "values": {"mean_charges_e": {"Cu": 0.48, "Fe": 0.93, "Al": 2.23, "Se": -0.91}, "charges_of_unlike_sites_e": {"Se1": -0.78, "Se2": -1.04}, "mean_basin_volumes_Å3": {"Cu": 14.9, "Fe": 10.6, "Al": 5.4, "Se": 26.8}}, "structure": {"cell": {"a": 7.328, "c": 10.274}, "sites": [["Cu", "4c", 0.2465, 0.2465, 0.375], ["Fe", "4a", 0, 0.2478, 0], ["Al", "4b", 0.5, 0.2497, 0], ["Se", "8d", 0.0145, 0.2438, 0.7604], ["Se", "8d", 0.2438, 0.4818, -0.0026]], "relaxed_in": "r²SCAN", "starting_structure": "a calculated one from the Open Quantum Materials Database"}, "ground_state": {"method": "r²SCAN", "program": "our DFT code", "energy_above_hull_meV_per_atom": 56, "magnetic_order": "antiferromagnetic"}, "notes_on_the_results": {"notes": ["The remaining notes are on the crystal's structure and ground state.", "In its magnetic order, a distortion strains the crystal by up to 0.3% and shifts atoms by up to 0.02 Å, which is averaged out in the structure that is given."]}, "run_times": {"this_property": ["Our DFT code, r²SCAN single point with Bader charges (28 atoms, 192 k-points, spin-polarised): 5.8 min on 16 vCPUs (AMD EPYC)."]}}